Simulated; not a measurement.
{"formula": "CrFeIr6", "space_group": "P4/mmm", "property": "optical response and colour of a metal", "method": {"name": "r²SCAN", "program": "dft", "known_error": "In our tests on 21 metals, its reflectance near 633 nm missed the measured one by 4 percentage points in the median, but by 19 to 28 in copper, TiN and AuAl₂, and in an earlier test by 38 in VN."}, "notes": ["The spectrum is that of independent particles, without local fields or spin–orbit coupling. The free electrons' damping isn't calculated, but taken as 0.1 eV. The transitions between bands are smeared by 0.1 eV, and their lifetimes, which would smooth peaks and dips, are left out.", "A reflectance is a flat surface's at normal incidence, and the colour is that of its mirror reflection in daylight. They and ε are means over polarisations. The film is free-standing and has that mean ε, and the sunlight is AM1.5G. The sphere is far smaller than the wavelength, and a value for a range is a mean over photon energy.", "These are the figures of the magnetic order that is given, and can change much with that order. The plasma energy and colour can be far off if the moments are false.", "The lowest plasmon is taken as the first energy at which ε₁ rises through zero with an ε₂ under 2, or under 5 if that zero is sharp.", "The remaining notes are on the crystal's structure and ground state.", "r²SCAN puts the magnetic metals Cr, Fe and Co too low in energy beside many of their compounds, so one that has been made can seem unstable, most of all where that element is among its competing phases.", "r²SCAN can give a metal moments that are too large, or that the real one lacks, and can choose the wrong order."], "caution": "The crystal's structure or ground state is in some doubt; see the notes after the results.", "values": {"unscreened_plasma_energy_of_free_electrons_eV": 5.58, "least_unscreened_plasma_energy_over_polarisations_eV": 5.31, "polarisation_of_plasmon_and_onset": "none, as they are those of the mean ε", "lowest_plasmon_eV": null, "interband_onset_eV": null, "reflectance_percent": {"450 nm": 70, "550 nm": 68, "633 nm": 68, "650 nm": 68}, "permittivity_at_633_nm": {"ε1": -9.1, "ε2": 40}, "interband_ε2": {"0.5 eV": 166, "0.75 eV": 90, "1 eV": 61, "1.25 eV": 55, "1.5 eV": 45, "2 eV": 40, "3 eV": 22, "5 eV": 7.8}, "plasmonic_quality_−ε1/ε2_at_633_nm": 0.23, "colour_CIELAB": {"L*": 86, "a*": 0, "b*": -1, "C*": 1}, "sunlight_absorbed_by_an_opaque_piece_percent": 27, "daylight_through_a_10_nm_film_percent": 9, "width_of_hyperbolic_range_eV": 0.0, "absorption_of_a_small_sphere_in_water_um2_per_um3": {"400 to 700 nm": 7.6, "700 to 1350 nm": 2.7}, "mean_interband_ε2_from_800_to_2500_nm": 75}, "structure": {"cell": {"a": 3.807, "c": 7.617}, "sites": [["Cr", "1a", 0, 0, 0], ["Fe", "1b", 0, 0, 0.5], ["Ir", "1c", 0.5, 0.5, 0], ["Ir", "1d", 0.5, 0.5, 0.5], ["Ir", "4i", 0, 0.5, 0.2479]], "relaxed_in": "r²SCAN", "starting_structure": "a calculated one from the Alexandria database"}, "ground_state": {"method": "r²SCAN", "program": "dft", "energy_above_hull_meV_per_atom": 23, "magnetic_order": "ferrimagnetic", "kind_of_order_is_decided_in_this_method": false}, "notes_on_the_results": {"notes": ["The free electrons' plasma energy is 5.58 eV (5.7 across c and 5.3 along c). The mean ε₁ first rises through zero at 8.44 eV, but with an ε₂ of 3.4 that is too damped to count as a plasmon. With such a loss a zero counts only if its width is under a fifth of its energy, and this one's width is 4.60 eV. The mean ε has no plasmon up to 24 eV.", "The mean ε₂ of the transitions between bands is already over 1 at 0.3 eV, the lowest energy that is looked at, so no onset is given.", "The absorption of a small sphere of it in water has no strong, clear peak between 0.5 and 5 eV, but rises to 54 μm² per μm³ by 5 eV. The sphere's plasmon needs ε₁ near −3.5 and a small ε₂.", "The remaining notes are on the crystal's structure and ground state.", "The magnetic order is undecided, since the lowest states are too close to rank with confidence."]}, "run_times": {"this_property": ["r²SCAN single point with independent-particle optics (8 atoms, 800 k-points, 400-point k-mesh for the optics, 144 bands, k·p interpolation between the k-points, spin-polarised): 3.0 min on 4 vCPUs (AMD EPYC)."]}}